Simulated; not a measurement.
{"formula": "LaIrGeP", "space_group": "P4/nmm", "property": "Bader charges", "method": {"name": "r²SCAN, with Bader's analysis of the density", "program": "our DFT code", "known_error": "In our tests on over 100 crystals, our DFT code's and VASP's mean charges of an element differed by 0.01 e in the median, and by about 0.3 e at most, in perchlorates, where our DFT code's match a calculation with all the electrons."}, "notes": ["A Bader charge is not an oxidation state: in a salt it's usually smaller, and in an alloy it also counts how the atoms share the space.", "Our own script averages the atoms' charges, and gives any maximum of the density on a bond between two like atoms of a non-metal or metalloid to those atoms.", "Electrons between the atoms, as in an electride, count as an atom's unless the density has a maximum there.", "The values leave out spin–orbit coupling."], "values": {"mean_charges_e": {"La": 1.71, "Ir": -0.82, "Ge": 0.44, "P": -1.34}, "mean_basin_volumes_Å3": {"La": 21.2, "Ir": 21.4, "Ge": 13.8, "P": 27.3}}, "structure": {"origin_choice": 2, "cell": {"a": 4.19, "c": 9.531}, "sites": [["La", "2c", 0.25, 0.25, 0.3057], ["Ir", "2a", 0.75, 0.25, 0], ["Ge", "2c", 0.25, 0.25, 0.8674], ["P", "2c", 0.25, 0.25, 0.6254]], "relaxed_in": "r²SCAN", "starting_structure": "a calculated one from the Alexandria database"}, "ground_state": {"method": "r²SCAN", "program": "our DFT code", "energy_above_hull_meV_per_atom": 50, "magnetic_order": "none"}, "run_times": {"this_property": ["Our DFT code, r²SCAN single point with Bader charges (8 atoms, 576 k-points): 31 s on 4 vCPUs (AMD EPYC)."]}}